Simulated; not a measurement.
{"formula": "NdAg2Ge2", "space_group": "I4/mmm", "property": "surface energy and work function", "of": {"face": "(0 0 1)", "termination": "half a plane of Ag, with Ge at 1.55 Å beneath it as cut"}, "method": {"name": "r²SCAN on a slab", "program": "our DFT code", "known_error": "In our r²SCAN tests, work functions were 0.2 eV too low on average and up to 0.7 (37 faces of 16 crystals), and five elements' mean surface energies within 21% of measurement; compounds' are untested."}, "notes": ["The surface stress is rough: in our test on one face of a metal, it went from 0.8 to 1.9 N/m with the mesh and the thickness.", "The cut leaves half of one plane on each side, and a face that ends in a whole plane can have very different values.", "The cut breaks 21.8 Ag–Ge (2.64 Å), 21.8 Nd–Ag (3.50 Å) and 10.9 Ag–Ag (3.03 Å) bonds per nm², for the two new faces together.", "The slab is bare and stoichiometric. A learned potential (PET-OMat) chose its cut and starting positions, from which r²SCAN relaxed it. A reconstruction may have been missed, and no other thickness was tried.", "The remaining notes are on the crystal's structure and ground state.", "Nd is calculated as trivalent, with its 4f electrons held in the core, so their moment and levels are left out. Its PAW file is pslibrary's, regenerated with an added f projector that was set by agreement with VASP."], "structure": {"cell": {"a": 4.285, "c": 11.049}, "sites": [["Nd", "2a", 0, 0, 0], ["Ag", "4d", 0, 0.5, 0.25], ["Ge", "4e", 0, 0, 0.39]], "relaxed_in": "r²SCAN", "starting_structure": "a calculated one from the Materials Project", "slab": {"atoms": 30, "thickness_A": 16.6, "surface_cell": {"a": 6.06, "b": 6.06, "gamma": 90.0}}}, "values": {"surface_energy_J_per_m2": 1.0, "work_function_eV": 3.82, "tensile_surface_stress_averaged_over_directions_N_per_m": 0.1, "outer_atoms_move_out_from_slab_middle_A": {"Ag": -0.57}}, "ground_state": {"method": "r²SCAN", "program": "our DFT code", "energy_above_hull_meV_per_atom": 0, "magnetic_order_without_4f_moments": "none"}, "run_times": {"this_property": ["The learned potential PET-OMat, first guess at the structure, which DFT may not use (5 atoms): 9 s on 4 vCPUs (AMD EPYC).", "The learned potential PET-OMat, screening and relaxations of candidate slabs, 3 runs (at most 112 atoms): from 25 s (1 face) to 1.8 min (12 faces) on 16 vCPUs (AMD EPYC), summing to 2.7 min.", "Our DFT code, r²SCAN relaxation in a fixed cell, 4 runs (cell with vacuum): from 44 s (30 atoms, 36 k-points, 5 steps) to 2.2 min (30 atoms, 45 k-points, 7 steps) on 16 vCPUs (Intel Xeon), summing to 5.6 min.", "Our DFT code, r²SCAN single point, 6 runs: from 23 s (10 atoms, 972 k-points) to 2.2 min (40 atoms, 63 k-points, cell with vacuum) on 16 vCPUs, summing to 6.1 min.", "Our DFT code, r²SCAN single point, 2 runs (5 atoms): 96 s (2,873 k-points) and 2.3 min (2,184 k-points) on 4 vCPUs (Intel Xeon).", "Together these used 4.1 vCPU-hours.", "These runs were for 4 cuts of its faces together."]}}